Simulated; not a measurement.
{"formula": "La3Co2Ni7", "space_group": "R-3m", "property": "magnetic moments under pressure", "method": {"name": "r²SCAN, from cells of slightly less and more volume with the shape and atoms relaxed, at 0 K", "program": "dft", "known_error": "In our tests of r²SCAN on three strongly magnetic metals, the net moment's fall with pressure was within 12% of the measured one in two of them, but three times too small in YFe₂, and in 29 crystals whose d ln m/d ln V was 1 or more, another meta-GGA found no magnetic order in half, and typically differed by a factor of two in the rest."}, "notes": ["The remaining notes are on the crystal's structure and ground state.", "r²SCAN puts the magnetic metals Cr, Fe and Co too low in energy beside many of their compounds, so one that has been made can seem unstable, most of all where that element is among its competing phases.", "r²SCAN can give a metal moments that are too large, or that the real one lacks, and can choose the wrong order."], "caution": "Some of these results are doubtful; see the notes after them.", "structure": {"cell": {"a": 5.022, "c": 24.94}, "sites": [["La", "3a", 0, 0, 0], ["La", "6c", 0, 0, 0.1376], ["Co", "6c", 0, 0, 0.3326], ["Ni", "3b", 0, 0, 0.5], ["Ni", "18h", 0.1657, 0.8343, 0.4128]], "relaxed_in": "r²SCAN", "starting_structure": "a calculated one from the Alexandria database"}, "values": {"log_moment_slope_with_log_volume": 1.61, "hydrostatic_bulk_modulus_GPa": 117}, "ground_state": {"method": "r²SCAN", "program": "dft", "energy_above_hull_meV_per_atom": 59, "magnetic_order": "antiferromagnetic", "kind_of_order_is_decided_in_this_method": false}, "notes_on_the_results": {"notes": ["Those differ slightly, which adds to the error of any difference between the runs, and can by itself fail a check.", "With 2% less and more volume (steps of 0.02 in ln V), and the shape and atoms relaxed, in the same magnetic order, the pressure changes by +2.45 and −2.22 GPa, which is a bulk modulus of 117 GPa. Each 1% of volume changes a by 0.34% and c by 0.32%.", "The integral of the spin density's size, which is 0.55 μB per atom, changes by −3.19% when squeezed and by +3.26% when stretched, so d ln m/d ln V is 1.61.", "Its elastic constants didn't settle whether the structure is mechanically stable, and these results are for it with its symmetry kept.", "The remaining notes are on the crystal's structure and ground state.", "The magnetic order is undecided, since the lowest states are too close to rank with confidence."]}, "run_times": {"this_property": ["r²SCAN relaxation in a fixed cell, 3 runs (24 atoms, 256 k-points, spin-polarised): from 7.2 min (2 steps) to 13 min (4 steps) on 16 vCPUs (Intel Xeon), summing to 30 min.", "r²SCAN relaxation in a fixed cell, 2 runs (24 atoms, 256 k-points, spin-polarised): 2.2 min (3 steps) and 2.9 min (4 steps) on 16 vCPUs (Intel Xeon).", "Together these used 9.4 vCPU-hours."]}}